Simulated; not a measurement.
{"formula": "MnSn2", "space_group": "I4/mcm", "property": "relaxed structure and ground state", "method": {"name": "RPBE", "program": "dft", "in_general": "The crystal is relaxed with density functional theory in a plane-wave PAW code, using RPBE, a GGA functional, with spin. DFT starts from a learned potential's guess (PET-MAD or PET-OMat) where that lies near the starting structure, and from the starting structure too where the guess goes far. A few collinear magnetic orders are tried wherever a moment survives, and the relaxation keeps the starting symmetry unless such an order lowers it. All this is at 0 K, for perfectly ordered crystals, without zero-point energy, spin–orbit coupling, a Hubbard U or long-range dispersion forces."}, "values": {"volume_Å3_per_atom": 21.03, "density_g_per_cm3": 7.7, "formation_energy_eV_per_atom": 0.03, "band_gap_eV": 0.0, "magnetic_order": "antiferromagnetic", "net_spin_moment_μB_per_formula_unit": 0.0, "largest_atomic_spin_moment_μB": 2.95}, "structure": {"cell": {"a": 6.778, "c": 5.492}, "sites": [["Mn", "4a", 0, 0, 0.25], ["Sn", "8h", 0.1628, 0.6628, 0]], "relaxed_in": "RPBE", "starting_structure": "a measured one from the Crystallography Open Database", "before_relaxation": {"space_group": "I4/mcm", "cell": {"a": 6.644, "c": 5.421}, "sites": [["Mn", "4a", 0, 0, 0.25], ["Sn", "8h", 0.1614, 0.6614, 0]]}}, "measured": ["Measured at 157 K: a = 6.644 Å and c = 5.421 Å (Dong and DiSalvo, Acta Crystallographica E, 2005; COD 2207460). The relaxed volume is 5.4% larger. In the measured cell, the relaxed fractional coordinates put every atom within 0.02 Å of its measured place."], "notes_on_the_results": {"notes": ["Relaxed MnSn₂: space group I4/mcm, 6 atoms in the primitive cell, 21.03 Å³ per atom, 7.70 g/cm³", "Neighbours: Mn has 2 Mn at 2.75 Å and 8 Sn at 2.89 Å. Sn has 4 Mn at 2.89 Å and 11 Sn at 3.12 to 3.59 Å.", "Formation energy: 0.030 eV per atom, from α-Mn (space group I-43m, taken as ferrimagnetic, unlike the real metal) and grey Sn (space group Fd-3m).", "Magnetism: antiferromagnetic, with no net moment. Spins are parallel out to 2.75 Å, and opposed in half of the Mn–Mn pairs at 4.79 Å and in none at 5.49 Å. The spins form alternating (110) layers, 4.8 Å apart. The moments within atomic spheres, whose radii are about 0.4 of each atom's shortest bond and so grow with it, are Mn ±2.95; Sn ±0.08 and 0.00 μB.", "This is the lowest state found from ten collinear starts. On the structure relaxed from parallel spins, rougher runs with fewer k-points give the states these energies in meV per Mn, by the share of Mn–Mn pairs that are opposed: this order (none at 2.74 Å and half at 4.79 Å), −28; half at 2.74 Å and all at 4.79 Å, −20; parallel, 0; half at 2.74 Å and half at 4.79 Å, +36; all at 2.74 Å and all at 4.79 Å, +46. With each relaxed and with the full k-points, this state lies 35 meV per Mn below parallel spins. The list leaves out further states, from +55 up.", "Band gap (RPBE): none, so it is a metal. The density of states at the Fermi level, averaged over about 0.1 eV, is 0.58 per eV per atom."]}, "run_times": {"this_calculation": ["RPBE single point, 12 runs: from 4 s (6 atoms, 256 k-points, light settings) to 25 s (12 atoms, 128 k-points, spin-polarised, light settings) on 4 vCPUs (AMD EPYC), summing to 2.1 min.", "RPBE single point, 3 runs (spin-polarised): from 7 s (12 atoms, 128 k-points, light settings) to 22 s (24 atoms, 192 k-points) on 16 vCPUs, summing to 43 s.", "RPBE relaxation (6 atoms, 7×7×7 k-mesh, spin-polarised, 7 steps): 20 s on 4 vCPUs (AMD EPYC).", "RPBE relaxation, 3 runs (spin-polarised): from 5 s (6 atoms, 9×9×9 k-mesh, 5 steps) to 21 s (24 atoms, 72 k-points, 6 steps) on 16 vCPUs (AMD EPYC), summing to 39 s.", "RPBE single point with band energies (12 atoms, 384 k-points, bands at 154 k-points, spin-polarised): 23 s on 16 vCPUs (Intel Xeon).", "Together these used 38 vCPU-minutes."]}}